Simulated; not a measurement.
{"reaction": "SnF4 + H2S → SnF3(SH) + HF", "what": "Exchange of F in tin tetrafluoride with H2S, in the gas", "ligands": {"SH": "sulfanyl"}, "about": "Each species is calculated as one uncharged molecule in vacuum, in its lowest form found, whatever its form in a real solid, liquid or vapour. Molecules are chosen to fill series, and some have never been made.", "series": ["Exchange of F in MF4 with H2S, in the gas", "Exchange of X in SnX4 with H2S, in the gas", "Exchange of F in SnF4 with a co-reactant, in the gas"], "method": {"program": "The DFT code, in Gaussian basis sets, with all electrons and scalar relativity (X2C).", "structures": "Shapes, conformers and spins were searched with the learned potential OrbMol-v2. The lowest few of each spin were then relaxed in PBE0-D3(BJ), which also gave the harmonic vibrations. That used x2c-TZVPPall on C and H, and the energies' basis on other atoms.", "energies": "Single points on those structures, each with a search for lower electronic states, in x2c-TZVPPall (quadruple zeta from K on) with added diffuse functions, and with no counterpoise correction. Open shells are unrestricted, and so is a singlet where that lowers it. Each species has the spin that is lowest in ωB97M-V, which is the main method. ωB97M(2) is a double hybrid.", "CCSD(T)": "On restricted Hartree–Fock orbitals, in x2c-TZVPPall, plus MP2's change on going to x2c-QZVPPall with added diffuse functions. Hf to Hg instead have cc-pwCVTZ-PP and cc-pwCVQZ-PP, with core potentials. The valence is correlated, with any shells just under it, and the rest is frozen. It isn't extrapolated to a complete basis.", "thermal_terms": "An ideal gas at 1 bar, of rigid rotors with PBE0-D3(BJ)'s unscaled harmonic vibrations. The entropy of modes under about 100 cm⁻¹ is damped by Grimme's formula. Only one conformer counts, so entropies and free energies of floppy molecules are rough. All the methods share these terms, and the spin–orbit shift.", "charges_and_bond_orders": "Intrinsic charges and spin populations come from the DFT code's own form of intrinsic atomic orbitals, and bond orders are Wiberg–Mayer indices in similar orbitals.", "spin_orbit_coupling": "Its shift is that of self-consistent two-component PBE0, in a triple-zeta basis with spin–orbit core potentials on heavy atoms. A light degenerate radical has its first-order lowering instead, and a free F, Cl or Br atom has its hydride's shift plus that lowering (an atom's from the DFT code's built-in PBE atom)."}, "check_against_measurements": "This reaction counts as unchecked, as the check had too few cases like it. On 30 measured exchange enthalpies (nearly all the mean, per ligand, of replacing all of a centre's halides, methyls or hydrides with HF or water), ωB97M-V is off by a mean of 5 kJ/mol (11%), and passes the marks that were set beforehand.", "check_of_the_search": "Of 139 random reactions that were searched again, with 2.5 times the effort and other random starts, 0 of 263 species and 2 of 32 saddles came out over 4 kJ/mol lower. The largest fall in a barrier was 41 kJ/mol (13%). The reaction enthalpies moved by a mean of 0.1 kJ/mol (0.04%). That leaves out 1 whose repeat hadn't ended.", "products_less_reactants": {"enthalpy_at_298_K_kJ_per_mol": {"ωB97M-V": -26.6, "PBE0-D3(BJ)": -34.5, "r²SCAN-D4": -23.1, "ωB97M(2)": -25.9, "CCSD(T)": -30.4}, "agreement": "The 5 values agree on its sign. They span 11 kJ/mol, or 43% of ωB97M-V's.", "its_parts_kJ_per_mol": {"ωB97M-V electronic energy": -31.8, "spin–orbit shift": -0.2, "PBE0-D3(BJ) zero-point energy": 3.2, "heating to 298 K": 2.1}, "PBE0-D3(BJ)_entropy_at_298_K_J_per_mol_K": 17, "ωB97M-V_Gibbs_energy_at_1_bar_kJ_per_mol": {"298 K": -32, "500 K": -34, "700 K": -37}, "D3(BJ)_dispersion's_part_of_PBE0's_value_kJ_per_mol": -3.5}, "barrier": {"path": "One step, in the reactant's spin, in which one molecule of the co-reactant binds to the centre, and passes a hydrogen to the leaving ligand's donor atom. No other mechanism was searched, and one may be faster. Any complex of the two reactants isn't calculated here. Where a Lewis acid meets a base such as NH3 or H2O, the barrier from their complex can be higher by 100 kJ/mol or more.", "search": "It's the lowest found in 16 tries with the learned potential OrbMol-v2, refined in PBE0-D3(BJ). It was followed downhill to both sides in PBE0-D3(BJ) too.", "check_against_measurements": "This kind of step is unchecked, as the check had no such case. A check on 9 measured activation energies (of β-hydride elimination from alkyls of B, Al and Ga, and of the decay of SiH4, Si2H6 and GeH4) missed its marks, as only 5 gave a saddle in PBE0. With ωB97M-V added for such saddles, 9 of the same cases give one, and ωB97M-V is off by a mean of 10 kJ/mol (6.3%), and most on Si2H6, whose saddle lies under its products. Its changes between like molecules are 83% off, and too few are clear for a verdict.", "from_the_separate_reactants_to_the_saddle_without_tunnelling": {"enthalpy_at_298_K_kJ_per_mol": {"ωB97M-V": 11.4, "PBE0-D3(BJ)": -3.1, "r²SCAN-D4": -11.2, "ωB97M(2)": 15.7, "CCSD(T)": 18.9}, "agreement": "The 5 values disagree on its sign. They span 30 kJ/mol, or 263% of ωB97M-V's.", "its_parts_kJ_per_mol": {"ωB97M-V electronic energy": 14.5, "spin–orbit shift": 0.0, "PBE0-D3(BJ) zero-point energy": 1.3, "heating to 298 K": -4.3}, "PBE0-D3(BJ)_entropy_at_298_K_J_per_mol_K": -137, "ωB97M-V_Gibbs_energy_at_1_bar_kJ_per_mol": {"298 K": 52, "500 K": 81, "700 K": 110}, "D3(BJ)_dispersion's_part_of_PBE0's_value_kJ_per_mol": -8.2}, "saddle_in_PBE0-D3(BJ)": {"imaginary_wavenumber_cm⁻¹": 815, "breaking": [{"bond": "S–H", "length_Å": 1.591, "order": 0.57}, {"bond": "Sn–F", "length_Å": 2.096, "order": 0.34}], "forming": [{"bond": "F–H", "length_Å": 1.214, "order": 0.32}, {"bond": "Sn–S", "length_Å": 2.538, "order": 0.61}], "moving_hydrogen's_intrinsic_charge_e": 0.3, "centre's_intrinsic_charge_e": 2.01, "atoms_Å": "Sn 0.000 0.000 0.000; F -0.859 0.409 -1.640; F -0.353 1.057 1.540; F 1.724 0.649 -0.404; F 0.865 -1.893 0.246; S -1.756 -1.710 0.659; H -0.262 -2.243 0.530; H -1.614 -1.394 1.959"}}, "rates": {"method": "Transition-state theory for this one path, with no tunnelling or recrossing, for a free precursor molecule in 100 Pa of the co-reactant. It's capped where the step or its reverse would outrun the collisions of hard spheres 5 Å across. Where the two bind by over about 90 kJ/mol, most of the precursor can be held as their complex, and reacts more slowly than this. It's the forward rate alone, in the high-pressure limit, so a small molecule at a reactor's pressure can be far slower, and a surface far faster. The rates aren't checked against measurements, and an error of 10 kJ/mol changes one 8-fold at 300 °C. The methods share their entropies, whose error can be tenfold too, and isn't in the spread.", "200 °C": {"log10_of_the_rate_per_s": {"ωB97M-V": 1.5, "PBE0-D3(BJ)": 3.1, "r²SCAN-D4": 4.0, "ωB97M(2)": 1.0, "CCSD(T)": 0.6}, "spread_across_methods_in_powers_of_ten": 3.3, "in_ωB97M-V": {"set_by": "the saddle", "ΔH_kJ_per_mol": 12, "log10_of_the_prefactor_of_exp(−ΔH/RT)_per_s": 2.8}}, "300 °C": {"log10_of_the_rate_per_s": {"ωB97M-V": 1.7, "PBE0-D3(BJ)": 3.1, "r²SCAN-D4": 3.8, "ωB97M(2)": 1.3, "CCSD(T)": 1.1}, "spread_across_methods_in_powers_of_ten": 2.7, "in_ωB97M-V": {"set_by": "the saddle", "ΔH_kJ_per_mol": 13, "log10_of_the_prefactor_of_exp(−ΔH/RT)_per_s": 2.9}}, "400 °C": {"log10_of_the_rate_per_s": {"ωB97M-V": 1.9, "PBE0-D3(BJ)": 3.1, "r²SCAN-D4": 3.7, "ωB97M(2)": 1.6, "CCSD(T)": 1.4}, "spread_across_methods_in_powers_of_ten": 2.3, "in_ωB97M-V": {"set_by": "the saddle", "ΔH_kJ_per_mol": 14, "log10_of_the_prefactor_of_exp(−ΔH/RT)_per_s": 3.0}}}, "species": [{"species": "SnF4", "name": "tin tetrafluoride", "formula": "F4Sn", "spin": "singlet", "starts_relaxed": {"by the learned potential": 16, "by DFT, until clearly higher": 3}, "in_PBE0-D3(BJ)": {"bonds_to_the_centre": [{"ligand": "F", "count": 4, "distances_Å": {"Sn–F": 1.878}, "bond_order": 0.66, "relaxed_force_constant_N_per_m": 445, "ligand's_intrinsic_charge_e": -0.56}], "angles_degrees": {"F–Sn–F": [109, 110]}, "centre's_charge_e": {"intrinsic": 2.25, "Bader": 2.73}, "dipole_moment_D": 0.01, "highest_filled_level_eV": -12.44, "orbital_gap_eV": 8.8, "zero_point_energy_kJ_per_mol": 21.2, "entropy_at_298_K_J_per_mol_K": 325, "strongest_harmonic_infrared_bands_[cm⁻¹,km/mol]": [[183, 129], [686, 277]], "atoms_Å": "Sn 0.000 0.000 0.000; F -1.340 -0.125 -1.311; F -0.674 0.909 1.499; F 1.472 0.939 -0.695; F 0.541 -1.726 0.506"}}, {"species": "H2S", "name": "hydrogen sulfide", "formula": "H2S", "smiles": "S", "spin": "singlet"}, {"species": "SnF3(SH)", "name": "trifluoro(sulfanyl)tin", "formula": "HF3SSn", "spin": "singlet", "starts_relaxed": {"by the learned potential": 24, "by DFT, until clearly higher": 4}, "in_PBE0-D3(BJ)": {"bonds_to_the_centre": [{"ligand": "F", "count": 3, "distances_Å": {"Sn–F": 1.891}, "bond_order": 0.63, "relaxed_force_constant_N_per_m": 414, "ligand's_intrinsic_charge_e": -0.58}, {"ligand": "SH", "count": 1, "distances_Å": {"Sn–S": 2.348}, "bond_order": 1.0, "relaxed_force_constant_N_per_m": 227, "ligand's_intrinsic_charge_e": -0.16}], "angles_degrees": {"F–Sn–F": [103, 106, 107], "F–Sn–S": [111, 114, 115]}, "centre's_charge_e": {"intrinsic": 1.9, "Bader": 2.41}, "dipole_moment_D": 3.15, "highest_filled_level_eV": -9.0, "orbital_gap_eV": 6.04, "zero_point_energy_kJ_per_mol": 39.4, "entropy_at_298_K_J_per_mol_K": 374, "strongest_harmonic_infrared_bands_[cm⁻¹,km/mol]": [[172, 42], [190, 52], [384, 17], [648, 69], [659, 180]], "atoms_Å": "Sn 0.000 0.000 0.000; F -0.480 1.705 -0.662; F 0.287 0.201 1.862; F 1.702 -0.306 -0.765; S -1.583 -1.681 -0.424; H -1.636 -1.965 0.891"}}, {"species": "HF", "name": "hydrogen fluoride", "formula": "HF", "smiles": "F", "spin": "singlet"}], "run_times": ["search over shapes, conformers and spins, with the learned potential OrbMol-v2, 4 runs (2 to 6 atoms): 10 to 24 s each on 4 vCPUs (AMD EPYC).", "PBE0-D3(BJ) relaxations and vibrations, in the DFT code, 4 runs (2 to 6 atoms): 4 to 260 s each on 4 vCPUs (AMD EPYC).", "single points in four functionals, with PBE0's charges and bond orders, in the DFT code, 5 runs (2 to 8 atoms): 9 to 88 s each on 4 vCPUs (AMD EPYC).", "PBE0 single points without and with spin–orbit coupling, in the DFT code, 5 runs (2 to 8 atoms): 3 to 11 s each on 4 vCPUs (AMD EPYC).", "CCSD(T) in a triple-zeta basis, and MP2 in a quadruple-zeta one, in the DFT code, 2 runs (5 to 6 atoms): 23 to 37 s each on 8 vCPUs (AMD EPYC).", "CCSD(T) in a triple-zeta basis, and MP2 in a quadruple-zeta one, in the DFT code, 2 runs (2 to 3 atoms): 3 to 7 s each on 4 vCPUs (AMD EPYC).", "search for the saddle point, with the learned potential OrbMol-v2 (8 atoms): 114 s on 4 vCPUs (AMD EPYC).", "PBE0-D3(BJ) saddle search and vibrations, in the DFT code (8 atoms): 460 s on 4 vCPUs (AMD EPYC).", "CCSD(T) in a triple-zeta basis, and MP2 in a quadruple-zeta one, in the DFT code (8 atoms): 54 s on 16 vCPUs (Intel Xeon)."]}